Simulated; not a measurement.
{"formula": "RbCeCoSe3", "space_group": "Cmcm", "property": "band gap", "method": {"name": "HSE06, without phonons or spin–orbit coupling", "program": "dft", "known_error": "In our tests on 44 magnetic insulators of 3d metals, HSE06 missed the measured gap, mostly an edge of absorption, by 0.7 eV on average, and was usually too wide."}, "notes": ["Whether the gap is direct is judged in the zone of the magnetic cell, which is twice as large as the crystal's primitive cell and folds its bands.", "HSE06 can open a false gap in a magnetic chalcogenide, pnictide or intermetallic compound of V, Cr, Fe, Co or Ni that is really a metal, or make a real gap far too wide: in one of our tests three times the measured one.", "The remaining notes are on the crystal's structure and ground state.", "r²SCAN leaves the 4f electron of trivalent Ce at the Fermi level, which can make an insulator a metal. A partly filled 4f shell has several states in r²SCAN, and a calculation can end in one that is up to 0.1 eV per atom above the lowest.", "Without a U, r²SCAN+rVV10 can turn an insulating sulfide or selenide with moments into a metal, as r²SCAN did GaV₄S₈ in our tests, though most such metals had no gap in HSE06 either.", "r²SCAN+rVV10 can give a metal moments that are too large, or that the real one lacks, and can choose the wrong order.", "r²SCAN puts the magnetic metals Cr, Fe and Co too low in energy beside many of their compounds, so this crystal's energy above the hull may be too high."], "caution": "The crystal's structure or ground state is in some doubt; see the notes after the results.", "structure": {"cell": {"a": 4.19, "b": 14.949, "c": 11.023}, "sites": [["Rb", "4c", 0, 0.2593, 0.25], ["Ce", "4a", 0, 0, 0], ["Co", "4c", 0, 0.5346, 0.25], ["Se", "4c", 0, 0.9396, 0.25], ["Se", "8f", 0, 0.3743, 0.5698]], "relaxed_in": "r²SCAN+rVV10", "starting_structure": "a calculated one from the Alexandria database"}, "values": {"band_gap_eV": 1.41, "gap_type": "indirect", "least_direct_gap_eV": 1.53}, "ground_state": {"method": "r²SCAN+rVV10", "program": "dft", "energy_above_hull_meV_per_atom": 19, "band_gap_eV": 0.0, "magnetic_order": "antiferromagnetic", "kind_of_order_is_decided_in_this_method": false}, "notes_on_the_results": {"notes": ["The structure was relaxed as a metal's, since r²SCAN+rVV10 leaves it no gap.", "The remaining notes are on the crystal's structure and ground state.", "The magnetic order is undecided, since the lowest states are too close to rank with confidence."]}, "run_times": {"this_property": ["HSE06 single point with band energies (24 atoms, 12 k-points, bands at 6 k-points, spin-polarised): 79 min on 32 vCPUs (Intel Xeon)."]}}